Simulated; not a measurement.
{"formula": "TlSbO2", "space_group": "C2/c", "property": "relaxed structure and formation energy", "method": {"name": "r²SCAN+rVV10", "program": "our DFT code", "known_error": "On layered crystals in our tests, it missed measured formation enthalpies by 0.08 eV per atom and volumes by 1.9% on average. Its competing phases and elements may have used any of our builds. Put on one zero, their energies agreed within 0.13 meV per atom in nine of ten, but about one magnetic run in fifty ended in another state."}, "notes": ["A learned potential took the relaxation's first steps, and DFT finished it. No distortion of lower symmetry was looked for, except any that an order of spins or orbitals brings, so the crystal may be unstable against one.", "The values with spin–orbit coupling rest on a further run, with no atom moved. All the others leave it out. In our tests on six compounds, our DFT code and VASP differed by 0.01 eV per atom on average in the coupling's effect on the formation energy.", "The hull is built from a list of measured and predicted phases of these elements, in the same method. Most of those were relaxed by a learned potential and then loosely by DFT, which in a few left the potential's cell as it was.", "Without spin–orbit coupling, which lowers free atoms of Tl, Pb, Bi and Po, the cohesive energy is too high.", "The formation energy is relative to hcp Tl, rhombohedral Sb and O₂ molecules.", "The gap in r²SCAN+rVV10 is typically 20 to 30% too narrow, by our tests."], "values": {"formation_energy_eV_per_atom": -1.214, "energy_above_hull_meV_per_atom": 10, "cohesive_energy_eV_per_atom": 3.93, "band_gap_eV": 1.34, "gap_is_direct": false, "least_direct_gap_eV": 2.36, "density_g_per_cm3": 7.47, "volume_Å3_per_atom": 19.89, "magnetic_order": "none", "formation_energy_with_spin_orbit_eV_per_atom": -1.169, "band_gap_with_spin_orbit_eV": 1.29, "least_direct_gap_with_spin_orbit_eV": 2.31, "dimensions_of_bonding": 2, "is_polar": false, "nearest_neighbours_Å": {"Sb–O": 2.01, "Tl–O": 2.59}, "neighbours": {"Tl": "4 O (2 at 2.59 and 2 at 2.63 Å) [TlO₄, all to one side, with angles of 63, 79, 99 and 120°]", "Sb": "4 O (2 at 2.01 and 2 at 2.13 Å) [SbO₄, all to one side, with angles of 76, 83, 112 and 141°]", "O": "2 Sb at 2.01 and 2.13 Å (104° apart) and 2 Tl at 2.59 and 2.63 Å"}, "shortest_distances_of_other_pairs_Å": {"Sb–Sb": 3.26, "Tl–Tl": 3.59, "Tl–Sb": 3.71}, "lowest_mixture_of_other_formulas": [{"formula": "TlSbO3", "space_group": "R-3", "share_of_atoms": 0.625, "formation_energy_eV_per_atom": -1.429, "structure_is_from": "the Materials Project"}, {"formula": "Sb2O3", "space_group": "Pccn", "share_of_atoms": 0.208, "formation_energy_eV_per_atom": -1.449, "structure_is_from": "the Materials Project"}, {"formula": "Tl3Sb", "space_group": "P6_3/m", "share_of_atoms": 0.167, "formation_energy_eV_per_atom": -0.035, "structure_is_from": "our own calculations"}], "energy_above_that_mixture_meV_per_atom": -14}, "structure": {"cell": {"a": 7.326, "b": 10.269, "c": 5.414, "beta": 128.6}, "sites": [["Tl", "4e", 0, 0.1462, 0.25], ["Sb", "4e", 0, 0.5888, 0.25], ["O", "8f", 0.2154, 0.4796, 0.2247]], "relaxed_in": "r²SCAN+rVV10", "before_relaxation": {"source": "a calculated one, made by putting other elements into a structure from the Materials Project or the Crystallography Open Database and relaxing it with the learned potential PET-OMat", "space_group": "C2/c", "cell": {"a": 7.629, "b": 11.567, "c": 5.521, "beta": 129.13}, "sites": [["Tl", "4e", 0, 0.1319, 0.25], ["Sb", "4e", 0, 0.578, 0.25], ["O", "8f", 0.2122, 0.4819, 0.2264]]}}, "notes_on_the_results": {"notes": ["Through its 4 O, Tl shares edges with 2 Tl and 2 Sb, and corners with 4 Sb. Through its 4 O, Sb shares edges with 2 Tl and 2 Sb, and corners with 4 Tl.", "The strongest bonds, judged by their lengths, form layers, and the shortest contact between those is Tl–Tl at 3.59 Å.", "The crystal lies 10 meV per atom above another structure of this formula, one from our own calculations in space group Pbcm. That structure has a formation energy of −1.224 eV per atom and 19.7 Å³ per atom, and is listed with 16 atoms in its primitive cell. On its own mesh of k-points, that structure's gap is 1.4 eV in r²SCAN+rVV10.", "The Sb₂O₃ in the mixture lies 4 meV per atom below its usual form, which is in space group Fd-3m (COD 9007609).", "The relaxed crystal is itself among the listed phases, one from OQMD.", "No moments survive from a start with parallel spins.", "The band gap is indirect, from Γ to the zone-boundary point k = (0, 1, 0). The least direct gap lies at a point near k = (0, 0.68, 0). Here k is in the reciprocal axes of the conventional cell."]}, "run_times": {"relaxation_and_ground_state": ["Our DFT code, r²SCAN+rVV10 single point, 2 runs (8 atoms): 6 s (60 k-points, spin-polarised) and 6 s (36 k-points) on 4 vCPUs (AMD EPYC).", "Our DFT code, r²SCAN+rVV10 relaxation, 2 runs (8 atoms): 18 s (60 k-points, 8 steps) and 25 s (245 k-points, 2 steps) on 4 vCPUs (Intel Xeon Platinum 8259CL).", "Our DFT code, r²SCAN+rVV10 single point with band energies, 2 runs (8 atoms, 60 k-points): 5 s (bands at 16 k-points) and 23 s (bands at 120 k-points) on 4 vCPUs.", "Our DFT code, r²SCAN+rVV10 single point with band energies (8 atoms, 60 k-points, bands at 27 k-points): 6 s on 16 vCPUs (Intel Xeon).", "Our DFT code, r²SCAN+rVV10+SOC single point with band energies (8 atoms, 36 k-points, bands at 13 k-points): 14 s on 4 vCPUs (Intel Xeon 6975P-C).", "Together these used 8.1 vCPU-minutes."]}}